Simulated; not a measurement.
{"formula": "CePd2Ga3", "space_group": "P6/mmm", "property": "relaxed structure and formation energy", "method": {"name": "r²SCAN", "program": "dft", "known_error": "On alloys and other crystals with few anions or none in our tests, it missed measured formation enthalpies by 0.05 eV per atom and volumes by 1.5% on average."}, "notes": ["A learned potential took the relaxation's first steps, and DFT finished it. No distortion of lower symmetry was looked for, except any that an order of spins or orbitals brings, so the crystal may be unstable against one.", "The hull is built from a list of measured and predicted phases of these elements, in the same method. Most of those were relaxed by a learned potential and then loosely by DFT, which in a few left the potential's cell as it was.", "In our tests the cohesive energies of 22 transition metals missed by 0.4 eV per atom on average, and a compound carries its elements' errors in proportion.", "The states at the Fermi level are averaged over about 0.1 eV.", "Our list of phases has no other structure of this formula, so none was compared.", "r²SCAN leaves the 4f electron of trivalent Ce at the Fermi level, which can make an insulator a metal. A partly filled 4f shell has several states in r²SCAN, and a calculation can end in one that is up to 0.1 eV per atom above the lowest.", "r²SCAN can give a metal moments that are too large, or that the real one lacks, and can choose the wrong order.", "The moment on Ce is the spin alone, without the orbital moment, which opposes the spin and is usually larger."], "caution": "Some of these results are doubtful; see the notes after them.", "structure": {"cell": {"a": 5.382, "c": 4.29}, "sites": [["Ce", "1a", 0, 0, 0], ["Pd", "2c", "1/3", "2/3", 0], ["Ga", "3g", 0.5, 0, 0.5]], "relaxed_in": "r²SCAN", "before_relaxation": {"source": "a measured one from the Crystallography Open Database", "space_group": "P6/mmm", "cell": {"a": 5.396, "c": 4.254}, "sites": [["Ce", "1a", 0, 0, 0], ["Pd", "2c", "1/3", "2/3", 0], ["Ga", "3g", 0.5, 0, 0.5]]}}, "values": {"formation_energy_eV_per_atom": -0.776, "energy_above_hull_meV_per_atom": 13, "cohesive_energy_eV_per_atom": 4.22, "band_gap_eV": 0.0, "states_at_fermi_level_per_eV_per_atom": 0.53, "unenhanced_sommerfeld_coefficient_mJ_per_K2_per_mol_of_atoms": 1.25, "density_g_per_cm3": 8.67, "volume_Å3_per_atom": 17.94, "magnetic_order": "antiferromagnetic", "kind_of_order_is_decided_in_this_method": false, "net_moment_μB_per_formula_unit": 0.0, "dimensions_of_bonding": 3, "is_polar": false, "nearest_neighbours_Å": {"Pd–Ga": 2.65, "Ce–Pd": 3.11}, "neighbours": {"Ce": "6 Pd at 3.11 Å and 12 Ga at 3.44 Å", "Pd": "6 Ga at 2.65 Å, 3 Pd at 3.11 Å and 3 Ce at 3.11 Å", "Ga": "4 Pd at 2.65 Å, 4 Ga at 2.69 Å and 4 Ce at 3.44 Å [icosahedron]"}, "lowest_mixture_of_other_formulas": [{"formula": "Ce2Pd3Ga5", "space_group": "Ibam", "share_of_atoms": 0.833, "formation_energy_eV_per_atom": -0.815, "structure_is_from": "OQMD"}, {"formula": "PdGa", "space_group": "P2_13", "share_of_atoms": 0.167, "formation_energy_eV_per_atom": -0.656, "structure_is_from": "the Materials Project"}], "energy_above_that_mixture_meV_per_atom": 13}, "measured": ["Measured at an unlisted temperature: a = 5.396 Å and c = 4.254 Å (Zeitschrift für Physik, B 94, 359, 1994; COD 1527129). The relaxed volume is 0.3% larger.", "The measured magnetic order is ferromagnetic, at low temperature (Bauer et al., Zeitschrift für Physik B Condensed Matter, 1993).", "The measured Curie temperature is 6 K (Bauer et al., Zeitschrift für Physik B Condensed Matter, 1993).", "A real order can be non-collinear, or repeat over a longer distance than any of the few arrangements that are calculated.", "Measured: volume 17.88 Å³/atom (diffraction)."], "notes_on_the_results": {"notes": ["The formation energy is relative to fcc Ce, fcc Pd (ferromagnetic in r²SCAN, unlike the real metal; the moments lower it by about 10 meV per atom) and α-Ga.", "The relaxed crystal is itself among the listed phases, one from the Materials Project, and the Materials Project or the COD lists a sample in its space group.", "The magnetic order is undecided, since the lowest states are too close to rank with confidence."]}, "run_times": {"relaxation_and_ground_state": ["r²SCAN single point, 7 runs: from 15 s (6 atoms, 576 k-points, light settings) to 89 s (6 atoms, 972 k-points, spin-polarised) on 4 vCPUs (AMD EPYC), summing to 5.2 min.", "r²SCAN single point, 5 runs (12 atoms, spin-polarised): from 28 s (288 k-points, light settings) to 95 s (500 k-points) on 16 vCPUs (AMD EPYC), summing to 5.0 min.", "r²SCAN relaxation, 2 runs (spin-polarised): 47 s (6 atoms, 441 k-points, 5 steps) and 2.0 min (12 atoms, 500 k-points, 4 steps) on 16 vCPUs (AMD EPYC).", "r²SCAN single point with band energies (12 atoms, 500 k-points, bands at 182 k-points, spin-polarised): 66 s on 16 vCPUs (AMD EPYC).", "Together these used 2.7 vCPU-hours."]}}